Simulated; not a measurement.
{"material": "amorphous SiO₂/largely crystalline HfO₂ with an oxide layer of 50% Ce and 50% Li", "family": "dipole layers between amorphous silica and largely crystalline hafnia", "design": {"dopant": "Li", "codopant": "Ce", "share": 50}, "added_cations_1e14_per_cm2": {"Ce": 3.63, "Li": 3.63}, "method": "Learned potentials made this structure. NEP89 quenched the two films, and PET-MAD relaxed them, and then, with every mass set to 25 u, melted the middle of the stack at 5000 K, held it at 3200 K for 4.5 ps, cooled it to 1400 K in 9 ps and then to 100 K, and relaxed it. r²SCAN at 500 eV (PAW, Γ point, dipole correction) then relaxed it for up to 12 steps, towards 0.12 eV/Å. Atoms tagged 0 stayed where the potentials put them, and those tagged 2 moved as one body. The undoped stacks' and crystalline oxides' values were calculated beforehand in the DFT code, with the same PAW files. A threshold shift is the vacuum step of a blank, which is the same stack with a layer of HfO₂, less this stack's.", "check_against_measurements": "This method missed its check: for six elements, differences between mean shifts were 0.32 V off, where 0.25 was allowed and predicting no change gives 0.44. That supports a large change's direction, and not its size. The other quantities are unchecked. No measured shift was compared for Ce. No measured shift was compared for Li.", "limits": "There is no silicon channel, gate metal or fixed charge, and the layer was put at the interface by hand. The potentials have no explicit long-range electrostatics. PET-MAD's energies favour large dipoles more than r²SCAN's do, so it probably exaggerates differences between layers. The slab's free faces can set its gap. The melt's height is fixed by an assumed volume for each oxide, which the added thickness mostly repeats.", "note": "This is one small glass. Its step scatters from glass to glass by 0.6 to 1.2 V, depending on the layer, so only the mean of many is a prediction. A state's shares are as the DFT code divides it among the atoms, and another division would give other shares.", "zero_of_the_shifts": "The blank only adds HfO₂ to HfO₂, which should shift nothing, yet its vacuum step lies 0.26 ± 0.05 V from that of the stack with no layer, for an unknown cause. So the zero of these shifts is unsure by about that much, and those from the blank were mostly more negative than the measured ones.", "threshold_shift_of_all_cells_V": {"mean": -0.729, "standard_error": 0.064, "cells": 121, "mean_from_the_stack_with_no_layer": -0.467}, "r2SCAN": {"vacuum_step_hafnia_less_silica_eV": -0.032, "slab_gap_eV": 0.554, "highest_filled_state_shares": {"O": 0.95, "Si": 0.0, "Hf": 0.05, "Li": 0.0, "Ce": 0.0}, "lowest_empty_state_shares": {"O": 0.03, "Si": 0.0, "Hf": 0.0, "Li": 0.0, "Ce": 0.96}, "threshold_shift_V": -1.56, "largest_force_left_eV_per_angstrom": 0.114, "dopants": {"Ce": {"effective_coordination_number": 4.88, "oxygen_bond_angstrom": 2.2, "share_of_its_oxygens_on_Si": 0.38, "share_of_its_oxygens_on_Hf": 0.62}, "Li": {"effective_coordination_number": 2.58, "oxygen_bond_angstrom": 1.925, "share_of_its_oxygens_on_Si": 0.27, "share_of_its_oxygens_on_Hf": 0.73}}, "Si_O_Si_bridges": 43, "oxygens_on_one_Si": 10, "O_O_bonds": 0}, "structure_from_the_learned_potentials": {"cell_angstrom": [10.5, 10.5, 29.0], "elements": "O O O Si O Si O Si O O O Si Si O Si O Si O O Si O O O Si Si O O O Si Si O Si O Si O Si O Si O Si O O Si O Si O O O O Si O O O O O O O O O O Si O Si O Si O O O O O Si O O O O O Hf O Hf Hf Hf Hf O O O O Hf O O Hf O O Hf O O Hf O O Hf O O O Hf O O O O Hf O Hf Hf O O O Hf O Hf O Hf O Hf O O Hf O O O O O O O O O O Hf Hf O Hf O Hf O O Hf O O O O Li O O Ce O Ce O O O O Ce Ce Li Li Li", "tags": "000101100101110000010110110111000110101010011011010010101100001101010001111121112211212122222212221121112121221222111212111222212112112122122112111111111111111111", "positions_angstrom": [[5.747, 2.725, 7.799], [1.735, 3.892, 5.831], [0.318, 4.396, 7.977], [6.622, 2.712, 9.154], [6.294, 5.914, 7.659], [9.744, 6.725, 13.525], [2.45, 2.278, 12.266], [0.259, 4.372, 6.35], [9.318, 0.576, 5.569], [0.485, 1.846, 14.88], [5.131, 6.697, 5.564], [0.459, 8.996, 11.922], [0.556, 4.927, 9.467], [1.54, 3.834, 10.166], [8.843, 1.992, 6.229], [10.344, 5.91, 5.946], [7.461, 5.685, 8.761], [9.013, 8.357, 6.209], [1.593, 8.544, 7.933], [6.916, 8.153, 10.687], [6.5, 4.325, 5.608], [5.514, 8.791, 10.094], [10.193, 10.196, 12.678], [5.953, 2.95, 6.21], [1.526, 7.997, 9.437], [6.948, 8.171, 12.28], [3.918, 0.04, 8.796], [9.712, 4.912, 10.414], [9.369, 4.328, 11.89], [4.223, 8.925, 9.16], [9.634, 3.344, 5.739], [9.035, 6.769, 6.411], [1.346, 0.962, 8.601], [3.502, 5.274, 13.517], [0.121, 7.443, 17.307], [6.416, 5.857, 6.03], [0.522, 8.908, 10.3], [2.049, 9.017, 6.45], [7.269, 1.214, 9.176], [10.226, 0.905, 8.632], [7.16, 6.648, 10.048], [4.352, 7.884, 7.902], [3.193, 3.701, 6.559], [1.169, 6.425, 9.469], [6.856, 2.31, 11.939], [0.735, 9.336, 5.593], [3.019, 8.261, 10.067], [6.04, 2.156, 13.276], [9.304, 1.963, 7.798], [8.108, 0.344, 10.267], [8.743, 6.346, 7.984], [9.842, 10.011, 7.905], [2.667, 5.019, 12.117], [4.4, 3.028, 5.646], [8.876, 5.477, 12.929], [3.531, 5.275, 7.04], [5.953, 2.766, 10.648], [0.305, 3.778, 12.494], [7.236, 1.981, 5.894], [2.794, 10.474, 6.558], [9.833, 9.723, 6.305], [7.792, 6.409, 5.456], [1.827, 3.665, 11.754], [7.491, 0.784, 11.722], [3.943, 6.858, 6.666], [9.642, 0.887, 10.135], [7.516, 4.09, 9.078], [3.3, 6.793, 13.995], [2.828, 7.73, 5.853], [3.059, 2.506, 7.681], [2.815, 0.906, 7.911], [8.015, 9.249, 10.113], [1.743, 9.644, 15.354], [6.494, 9.997, 15.001], [0.123, 5.155, 18.979], [9.201, 2.942, 19.926], [0.466, 5.707, 23.114], [5.58, 3.477, 15.957], [10.427, 0.926, 16.6], [9.268, 3.96, 18.076], [2.217, 8.371, 22.009], [7.465, 5.708, 23.114], [9.114, 1.678, 17.812], [2.099, 8.378, 19.86], [7.466, 6.96, 21.53], [5.609, 8.294, 19.876], [9.215, 8.371, 22.012], [5.768, 2.697, 19.94], [7.464, 4.236, 21.726], [5.712, 3.12, 22.016], [0.464, 9.486, 21.726], [9.214, 4.56, 23.541], [7.467, 0.455, 23.12], [7.463, 1.709, 21.538], [0.531, 6.204, 14.357], [0.465, 0.454, 23.12], [5.72, 9.808, 23.542], [2.215, 4.558, 23.544], [6.141, 4.867, 17.295], [3.858, 3.512, 18.013], [7.468, 9.489, 21.723], [7.342, 10.455, 18.918], [7.478, 8.548, 19.221], [7.638, 8.321, 17.312], [5.71, 1.752, 23.493], [4.931, 6.13, 18.177], [2.213, 7.0, 23.482], [0.55, 7.118, 19.354], [5.715, 7.003, 23.484], [3.964, 5.707, 23.112], [8.575, 6.766, 16.518], [3.962, 4.234, 21.724], [9.213, 9.806, 23.544], [9.217, 1.75, 23.493], [4.632, 2.854, 14.5], [9.348, 8.208, 19.863], [3.884, 7.463, 19.166], [2.212, 1.748, 23.495], [3.165, 10.43, 16.805], [5.712, 4.562, 23.538], [3.995, 2.08, 19.361], [2.439, 6.023, 19.283], [3.357, 8.438, 17.315], [2.213, 3.117, 22.019], [0.465, 6.959, 21.529], [3.965, 6.96, 21.529], [2.218, 9.805, 23.539], [2.88, 4.044, 14.465], [9.218, 7.001, 23.486], [1.543, 0.499, 17.719], [4.378, 0.561, 18.215], [0.465, 1.707, 21.537], [2.146, 2.868, 19.853], [8.831, 7.563, 14.547], [9.213, 3.119, 22.018], [2.067, 4.33, 18.348], [3.962, 1.708, 21.537], [5.718, 8.371, 22.01], [9.413, 4.781, 16.133], [3.967, 0.455, 23.12], [3.97, 9.487, 21.726], [0.65, 3.153, 17.281], [7.564, 1.857, 19.372], [0.465, 4.234, 21.727], [6.868, 5.967, 15.792], [9.154, 10.264, 15.672], [1.985, 9.169, 12.485], [7.507, 10.168, 16.766], [3.532, 1.168, 15.118], [10.263, 7.578, 12.276], [1.889, 7.429, 15.858], [7.28, 3.322, 18.006], [1.786, 0.587, 13.616], [1.97, 5.403, 16.548], [8.012, 5.708, 18.157], [5.015, 4.736, 13.439], [8.185, 3.251, 11.938], [0.691, 4.075, 15.215], [7.945, 9.711, 13.856], [6.501, 5.837, 13.954], [0.505, 1.783, 19.689], [3.325, 7.907, 12.385]]}, "structure_after_r2SCAN": {"cell_angstrom": [10.5, 10.5, 29.0], "elements": "O O O Si O Si O Si O O O Si Si O Si O Si O O Si O O O Si Si O O O Si Si O Si O Si O Si O Si O Si O O Si O Si O O O O Si O O O O O O O O O O Si O Si O Si O O O O O Si O O O O O Hf O Hf Hf Hf Hf O O O O Hf O O Hf O O Hf O O Hf O O Hf O O O Hf O O O O Hf O Hf Hf O O O Hf O Hf O Hf O Hf O O Hf O O O O O O O O O O Hf Hf O Hf O Hf O O Hf O O O O Li O O Ce O Ce O O O O Ce Ce Li Li Li", "tags": "000101100101110000010110110111000110101010011011010010101100001101010001111121112211212122222212221121112121221222111212111222212112112122122112111111111111111111", "positions_angstrom": [[5.747, 2.725, 7.799], [1.735, 3.892, 5.831], [0.318, 4.396, 7.977], [6.609, 2.722, 9.164], [6.294, 5.914, 7.659], [9.637, 6.812, 13.554], [2.43, 2.348, 12.306], [0.259, 4.372, 6.35], [9.318, 0.576, 5.569], [0.332, 1.968, 14.884], [5.131, 6.697, 5.564], [0.39, 9.068, 11.924], [0.544, 4.942, 9.47], [1.521, 3.856, 10.185], [8.843, 1.992, 6.229], [10.344, 5.91, 5.946], [7.461, 5.685, 8.761], [9.013, 8.357, 6.209], [1.593, 8.544, 7.933], [6.904, 8.161, 10.701], [6.5, 4.325, 5.608], [5.521, 8.8, 10.074], [10.122, 10.292, 12.651], [5.953, 2.95, 6.21], [1.513, 8.013, 9.445], [6.892, 8.176, 12.293], [3.918, 0.04, 8.796], [9.692, 4.949, 10.408], [9.333, 4.38, 11.89], [4.219, 8.927, 9.16], [9.634, 3.344, 5.739], [9.035, 6.769, 6.411], [1.346, 0.962, 8.601], [3.36, 5.356, 13.573], [-0.015, 7.584, 17.318], [6.416, 5.857, 6.03], [0.498, 8.919, 10.303], [2.049, 9.017, 6.45], [7.258, 1.226, 9.189], [10.226, 0.905, 8.632], [7.162, 6.665, 10.039], [4.352, 7.884, 7.902], [3.193, 3.701, 6.559], [1.16, 6.439, 9.462], [6.812, 2.371, 11.953], [0.735, 9.336, 5.593], [3.008, 8.278, 10.069], [6.01, 2.275, 13.305], [9.304, 1.963, 7.798], [8.092, 0.377, 10.298], [8.743, 6.346, 7.984], [9.842, 10.011, 7.905], [2.546, 5.111, 12.158], [4.4, 3.028, 5.646], [8.85, 5.522, 12.937], [3.531, 5.275, 7.04], [5.915, 2.79, 10.643], [0.247, 3.791, 12.497], [7.236, 1.981, 5.894], [2.794, 10.474, 6.558], [9.833, 9.723, 6.305], [7.792, 6.409, 5.456], [1.774, 3.718, 11.785], [7.453, 0.844, 11.738], [3.943, 6.858, 6.666], [9.63, 0.905, 10.132], [7.516, 4.09, 9.078], [3.184, 6.871, 14.065], [2.828, 7.73, 5.853], [3.059, 2.506, 7.681], [2.815, 0.906, 7.911], [8.012, 9.279, 10.175], [1.675, 9.726, 15.317], [6.383, 10.098, 14.97], [-0.046, 5.334, 18.997], [9.026, 3.123, 19.953], [0.284, 5.932, 23.167], [5.355, 3.587, 16.001], [10.209, 1.108, 16.629], [9.081, 4.138, 18.107], [2.035, 8.596, 22.062], [7.282, 5.932, 23.167], [8.894, 1.904, 17.787], [1.909, 8.581, 19.906], [7.284, 7.185, 21.583], [5.421, 8.566, 19.936], [9.033, 8.596, 22.065], [5.602, 2.892, 20.001], [7.281, 4.461, 21.779], [5.53, 3.345, 22.069], [0.282, 9.711, 21.779], [9.031, 4.784, 23.594], [7.284, 0.68, 23.173], [7.281, 1.934, 21.591], [0.445, 6.329, 14.37], [0.283, 0.679, 23.173], [5.538, 10.033, 23.594], [2.033, 4.782, 23.597], [5.879, 4.985, 17.393], [3.767, 3.823, 18.142], [7.286, 9.713, 21.776], [7.209, 10.639, 18.947], [7.296, 8.739, 19.279], [7.454, 8.477, 17.364], [5.528, 1.977, 23.546], [4.811, 6.379, 18.284], [2.031, 7.225, 23.535], [0.369, 7.311, 19.422], [5.533, 7.228, 23.537], [3.782, 5.932, 23.165], [8.33, 6.895, 16.572], [3.779, 4.459, 21.777], [9.031, 10.031, 23.597], [9.034, 1.975, 23.546], [4.522, 2.941, 14.495], [9.171, 8.4, 19.897], [3.723, 7.676, 19.26], [2.03, 1.972, 23.548], [2.981, 10.578, 16.844], [5.53, 4.787, 23.591], [3.831, 2.309, 19.429], [2.252, 6.247, 19.266], [3.185, 8.618, 17.371], [2.031, 3.342, 22.072], [0.282, 7.184, 21.582], [3.783, 7.185, 21.582], [2.035, 10.03, 23.592], [2.739, 4.117, 14.498], [9.035, 7.226, 23.539], [1.31, 0.599, 17.686], [4.147, 0.822, 18.226], [0.283, 1.932, 21.59], [1.967, 3.071, 19.872], [8.685, 7.611, 14.574], [9.031, 3.344, 22.071], [1.889, 4.53, 18.393], [3.78, 1.933, 21.59], [5.536, 8.596, 22.063], [9.255, 4.944, 16.151], [3.785, 0.68, 23.172], [3.787, 9.712, 21.779], [0.5, 3.305, 17.294], [7.382, 2.04, 19.428], [0.283, 4.459, 21.78], [6.637, 6.083, 15.877], [9.024, 10.372, 15.676], [1.902, 9.248, 12.503], [7.32, 10.29, 16.755], [3.37, 1.288, 15.128], [10.122, 7.695, 12.308], [1.742, 7.554, 15.935], [7.077, 3.499, 18.064], [1.645, 0.68, 13.656], [1.844, 5.505, 16.547], [7.826, 5.85, 18.207], [4.875, 4.82, 13.462], [8.147, 3.305, 11.922], [0.548, 4.206, 15.254], [7.847, 9.779, 13.86], [6.309, 5.948, 14.046], [0.31, 2.038, 19.777], [3.214, 7.966, 12.458]]}, "run_times": ["melt and quench of 2 cells with the learned potential PET-MAD, 64 runs (162 atoms): 2,129 to 5,358 s each on 4 vCPUs (AMD EPYC, Intel Xeon).", "r²SCAN relaxation, 128 runs (162 atoms): 332 to 5,263 s each on 16 vCPUs (AMD EPYC, Intel Xeon).", "HSE06 single point, 4 runs (162 atoms): 456 to 1,578 s each on 16 vCPUs (AMD EPYC, Intel Xeon)."]}